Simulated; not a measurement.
{"film": "amorphous Ga–Zn oxide (Ga:Zn = 1:5)", "defect": "none", "method": "Plane-wave PAW DFT in VASP 6.6.1, with the potentials In_d, Ga_d_GW, Zn, O and H, at 450 eV, in a periodic amorphous cell of about 72 metal atoms, made self-consistent at the one k-point (¼, ¼, ¼). Each run begins with a rough one in PBEsol, which in a charged cell gives a BRMIX warning, as it starts from neutral atoms. Every run is a single point at a structure that r²SCAN relaxed in our DFT code, in a cell that a learned potential had quenched. r²SCAN and LAK are meta-GGAs, and HSE06 is a screened hybrid. A quadrupole coupling, as NMR sees it, is C_Q = eQV_zz/h, where V_zz is the largest principal value in size of the electric field gradient at the nucleus, with the atoms at rest and no spin. η is that tensor's asymmetry, from 0 to 1, and near 1 the sign of C_Q means little. Q is 2.85783 for ²H, −25.58 for ¹⁷O, 772 for ¹¹⁵In, 107 for ⁷¹Ga and 122 for ⁶⁷Zn, in mb (Pyykkö, Mol. Phys. 116, 1328, 2018), the last good to 8%. The cores are frozen, so their polarisation is left out. Semicore r²SCAN frees the s and p shells under the metals' d shells, with their _sv_GW potentials at 520 eV. In, Ga and Zn count as bonded to O within 2.65, 2.35 and 2.5 Å, and to H within 2.45, 2.2 and 2.25, and H to O within 1.3.", "film's_making": "The film is modelled by 7 cubic, periodic and stoichiometric cells of 150 atoms, with no surface and no hydrogen of their own. A learned potential cooled each from a melt, at 30 K/ps from 1,900 to 700 K, at no pressure. Most compositions were cooled more slowly, but those like this one then tend to crystallise. 1 more of this film's cells was dropped for beginning to crystallise. r²SCAN relaxed the cells to zero pressure, though a cube keeps a shear stress of about 1 GPa, and aged them: it put a vacancy (neutral, and +2) or a proton at each O, or a hydride beside each metal atom, relaxed, undid that and relaxed again, and kept any form that was over 0.04 eV lower with no O–O or metal–metal bond. A wider search can still find lower ones. A sputtered or ALD film isn't made so, and its structure may differ.", "known_errors": "Against PySCF's r²SCAN with all electrons in 11 small molecules, the gradients at In, Ga and Zn were on average 10 to 12% too small with the usual potentials, and 2 to 4% with semicore ones, which free the next s and p shells. With either they were about 4% too small at O, and 3% too large at H. In four cells of amorphous InGaZnO₄, semicore potentials raised In's by 10%, Ga's by 9% and Zn's by 4%. No value here is corrected for that. In five defects' cells with the usual potentials, a cutoff of 600 eV or four k-points moved an element's in r²SCAN by under 1% on average. No larger cell was tried, and no second code has repeated a film.", "lab_check": "Against seven measured couplings of Zn, Ga and O in crystalline oxides and hydroxides, r²SCAN's median miss was 20%, which misses our bar of 15%, LAK's 20% and HSE06's 18%. r²SCAN's were 20 to 26% too small at three Ga, 43% at the one Zn, and up to 17% too large at three O. With semicore potentials, which we tried afterwards, its median miss was 18%. We found none at In or H, or in a film.", "series": "Quadrupole couplings: perfect cells of amorphous Ga–Zn oxide (Ga:Zn = 1:5)", "cell": {"name": "cell 5", "atoms": "Ga12 Zn60 O78", "side_Å": 12.34, "film's_density_g/cm³": 5.27}, "⁷¹Ga": {"columns": "the atom (and its neighbours), its shortest and longest bonds in Å, C_Q in MHz in r²SCAN, LAK, HSE06 and semicore r²SCAN, and η in r²SCAN", "rows": ["0 (4 O) 1.83 1.87 -9.6 -9.5 -9.9 -10.6 0.86", "1 (4 O) 1.82 1.89 -13.7 -13.7 -14.3 -14.0 0.66", "2 (4 O) 1.81 1.88 16.3 16.2 16.9 17.7 0.69", "3 (4 O) 1.79 1.88 -13.4 -13.4 -14.0 -14.5 0.35", "4 (4 O) 1.83 1.88 -8.1 -8.1 -8.4 -9.3 0.97", "5 (4 O) 1.82 1.89 -13.2 -13.1 -13.6 -14.5 0.67", "6 (4 O) 1.81 1.88 -12.4 -12.5 -13.0 -13.7 0.35", "7 (4 O) 1.82 1.91 -16.5 -16.5 -17.4 -18.5 0.67", "8 (4 O) 1.82 1.92 -21.3 -21.4 -22.4 -23.6 0.86", "9 (4 O) 1.79 1.88 16.3 16.3 16.8 17.5 0.74", "10 (4 O) 1.82 1.88 11.1 11.2 11.6 12.2 0.75", "11 (4 O) 1.82 1.90 12.1 12.1 12.6 13.5 0.74"], "mean_size_of_C_Q_MHz": {"all": {"r²SCAN": 13.7, "LAK": 13.7, "HSE06": 14.2, "semicore r²SCAN": 15.0}}}, "⁶⁷Zn": {"columns": "the atom (and its neighbours), its shortest and longest bonds in Å, C_Q in MHz in r²SCAN, LAK, HSE06 and semicore r²SCAN, and η in r²SCAN", "rows": ["12 (4 O) 1.92 2.07 17.0 17.3 17.3 18.1 0.25", "13 (4 O) 1.94 2.03 23.9 24.3 24.2 24.9 0.58", "14 (4 O) 1.92 2.02 -20.2 -20.4 -21.1 -21.1 0.56", "15 (4 O) 1.92 1.99 10.8 11.0 11.1 11.0 0.40", "16 (4 O) 1.96 2.04 25.4 25.8 25.8 26.7 0.72", "17 (4 O) 1.97 2.15 28.6 29.2 28.9 30.3 0.50", "18 (4 O) 1.92 2.00 -12.2 -12.3 -12.7 -12.7 0.41", "19 (4 O) 1.90 2.12 23.9 24.3 24.5 23.9 0.61", "20 (4 O) 1.90 2.07 26.0 26.5 26.6 27.3 0.34", "21 (5 O) 1.98 2.31 -12.5 -12.9 -13.3 -13.1 0.22", "22 (4 O) 1.96 2.04 42.4 43.2 42.5 44.4 0.08", "23 (4 O) 1.94 2.01 16.4 16.7 16.9 17.0 0.73", "24 (4 O) 1.88 2.10 24.2 24.6 24.6 24.6 0.93", "25 (4 O) 1.96 2.03 16.7 17.1 16.9 17.3 0.23", "26 (5 O) 1.99 2.14 19.0 19.6 19.1 20.4 0.21", "27 (4 O) 1.99 2.14 19.4 19.9 19.8 20.8 0.34", "28 (4 O) 1.90 2.09 -18.1 -18.3 -19.0 -18.7 0.83", "29 (4 O) 1.95 2.04 -16.5 -16.7 -17.4 -17.4 0.76", "30 (4 O) 1.91 2.04 19.8 20.2 20.1 20.6 0.90", "31 (4 O) 1.86 2.22 -40.4 -40.8 -42.4 -41.8 0.34", "32 (4 O) 1.94 2.01 7.2 7.3 7.5 7.1 0.82", "33 (4 O) 1.90 2.09 -26.1 -26.4 -27.6 -26.9 0.47", "34 (4 O) 1.93 2.01 19.2 19.4 19.5 20.0 0.85", "35 (4 O) 1.92 2.06 26.3 26.7 -27.0 27.3 0.95", "36 (4 O) 1.88 2.27 26.5 27.0 27.2 26.7 0.50", "37 (4 O) 1.87 2.11 24.6 24.7 24.9 25.5 0.59", "38 (4 O) 1.91 2.06 -21.6 -21.8 -22.8 -21.8 0.57", "39 (4 O) 1.93 2.06 13.7 14.0 14.0 14.2 0.48", "40 (3 O) 1.92 1.93 45.7 46.6 46.3 47.2 0.19", "41 (4 O) 1.93 2.12 -21.5 -21.9 -22.4 -22.0 0.39", "42 (5 O) 1.98 2.16 28.3 28.9 28.5 28.5 0.03", "43 (4 O) 1.95 2.05 22.4 22.8 22.8 23.6 0.86", "44 (4 O) 1.88 2.06 22.5 22.8 22.9 22.8 0.59", "45 (4 O) 1.90 2.07 22.3 22.9 22.8 22.8 0.87", "46 (5 O) 2.04 2.12 11.8 12.1 11.7 12.7 0.68", "47 (4 O) 1.96 2.05 19.1 19.4 19.5 20.4 0.86", "48 (4 O) 1.92 2.01 11.5 11.7 11.6 12.4 0.29", "49 (4 O) 1.90 2.03 17.9 18.3 -18.1 -17.4 0.96", "50 (4 O) 1.94 2.03 18.3 18.6 18.7 18.6 0.50", "51 (4 O) 1.95 2.08 11.6 11.8 12.1 12.4 0.63", "52 (4 O) 1.95 2.16 27.1 27.8 27.7 27.6 0.40", "53 (3 O) 1.89 1.93 52.0 52.9 52.5 54.2 0.23", "54 (4 O) 1.87 2.04 26.8 27.3 27.1 27.8 0.65", "55 (4 O) 1.92 2.02 11.6 11.8 11.9 -12.1 0.92", "56 (4 O) 1.92 2.07 32.0 32.6 32.5 32.8 0.16", "57 (4 O) 1.95 2.08 19.3 19.7 20.0 19.8 0.72", "58 (4 O) 1.93 2.14 21.7 22.2 22.0 22.6 0.83", "59 (4 O) 1.91 2.40 44.0 44.9 44.6 44.7 0.23", "60 (4 O) 1.92 2.13 29.1 29.6 29.5 29.7 0.64", "61 (5 O) 2.01 2.34 13.0 13.3 13.1 -14.0 0.92", "62 (4 O) 1.93 2.15 24.7 25.2 25.2 25.2 0.51", "63 (4 O) 1.84 2.09 -29.2 -29.5 -30.7 -28.9 0.87", "64 (4 O) 1.90 2.05 24.6 25.1 25.1 25.3 0.41", "65 (4 O) 1.93 2.12 27.7 28.2 27.9 29.7 0.56", "66 (4 O) 1.95 2.03 31.9 32.4 32.1 33.4 0.25", "67 (5 O) 1.91 2.27 -27.6 -27.9 -28.9 -28.4 0.66", "68 (4 O) 1.91 2.02 -22.0 -22.2 -23.0 -21.9 0.93", "69 (4 O) 1.91 2.09 -24.4 -24.8 -25.5 -25.0 0.17", "70 (4 O) 1.88 2.10 -32.9 -33.1 -34.6 -33.6 0.15", "71 (4 O) 1.94 2.04 20.6 21.0 21.0 20.7 0.19"], "mean_size_of_C_Q_MHz": {"all": {"r²SCAN": 23.2, "LAK": 23.6, "HSE06": 23.8, "semicore r²SCAN": 24.0}, "the 52 with 4 O": {"r²SCAN": 22.8, "LAK": 23.1, "HSE06": 23.3, "semicore r²SCAN": 23.5}, "the 6 with 5 O": {"r²SCAN": 18.7, "LAK": 19.1, "HSE06": 19.1, "semicore r²SCAN": 19.5}}}, "¹⁷O": {"columns": "the atom (and its neighbours), its shortest and longest bonds in Å, C_Q in MHz in r²SCAN, LAK, HSE06 and semicore r²SCAN, and η in r²SCAN", "rows": ["72 (GaZn3) 1.88 2.16 4.04 3.75 4.20 4.03 0.70", "73 (Zn4) 1.96 2.03 -1.71 -1.69 -1.72 -1.70 0.22", "74 (Zn5) 1.99 2.34 -1.17 -1.17 -1.14 -1.15 0.36", "75 (GaZn3) 1.87 2.15 3.03 2.88 3.14 3.03 0.73", "76 (GaZn2) 1.83 1.98 4.39 4.09 4.55 4.39 0.91", "77 (GaZn3) 1.82 2.12 -3.67 -3.47 -3.83 -3.68 0.27", "78 (GaZn3) 1.82 2.10 3.66 3.46 3.80 3.66 0.32", "79 (GaZn2) 1.85 1.98 5.08 4.77 5.22 5.07 0.45", "80 (GaZn2) 1.82 2.05 5.43 5.11 5.64 5.43 0.48", "81 (GaZn2) 1.79 1.93 3.77 3.41 3.96 3.76 0.92", "82 (Zn4) 1.96 2.06 2.15 1.98 2.25 2.14 0.57", "83 (GaZn2) 1.83 1.96 4.72 4.40 4.86 4.72 0.54", "84 (GaZn2) 1.81 1.93 3.96 3.60 4.14 3.95 0.42", "85 (GaZn3) 1.87 2.14 2.32 2.23 2.37 2.31 0.88", "86 (Zn4) 1.92 2.08 2.31 2.07 2.46 2.30 0.42", "87 (Zn4) 1.93 2.15 -3.03 -2.95 -3.09 -3.03 0.64", "88 (Ga2Zn) 1.84 1.95 4.09 3.78 4.29 4.09 0.79", "89 (Zn4) 1.87 2.16 2.49 2.28 2.61 2.50 0.67", "90 (Zn4) 1.93 2.12 2.09 2.02 2.13 2.08 0.76", "91 (Zn3) 1.87 1.93 2.77 2.48 2.92 2.78 0.09", "92 (Zn4) 1.92 2.12 -1.82 -1.81 -1.81 -1.81 0.56", "93 (GaZn3) 1.88 2.08 -2.40 -2.27 -2.53 -2.42 0.27", "94 (Zn4) 1.95 2.14 1.60 1.52 1.63 1.58 0.76", "95 (Zn4) 1.86 2.16 3.21 3.01 3.29 3.20 0.58", "96 (GaZn3) 1.92 2.13 -3.91 -3.77 -4.01 -3.90 0.93", "97 (GaZn3) 1.87 2.06 3.41 3.32 3.46 3.41 0.65", "98 (Zn4) 1.93 2.00 -1.84 -1.74 -1.87 -1.83 0.32", "99 (Zn4) 1.88 2.05 2.73 2.68 2.75 2.72 0.34", "100 (Zn4) 1.98 2.27 3.85 3.55 4.00 3.83 0.61", "101 (GaZn3) 1.85 2.40 3.58 3.37 3.70 3.56 0.68", "102 (Zn4) 1.93 2.05 2.79 2.59 2.93 2.78 0.77", "103 (GaZn2) 1.82 1.93 5.89 5.48 6.10 5.89 0.31", "104 (Zn4) 1.94 2.01 3.30 3.10 3.39 3.28 0.53", "105 (GaZn3) 1.88 2.07 -2.65 -2.64 -2.76 -2.66 0.58", "106 (Ga2Zn) 1.85 1.97 5.44 5.11 5.64 5.46 0.75", "107 (Zn4) 1.91 1.99 -2.56 -2.53 -2.62 -2.54 0.82", "108 (Zn4) 1.91 2.01 -1.14 -1.11 -1.15 -1.13 0.92", "109 (GaZn3) 1.90 2.12 3.42 3.26 3.52 3.41 0.82", "110 (Zn4) 1.93 2.15 -2.89 -2.75 -3.00 -2.88 0.41", "111 (GaZn3) 1.86 2.20 -2.55 -2.45 -2.68 -2.56 0.75", "112 (Zn5) 2.00 2.31 4.53 4.33 4.66 4.48 0.16", "113 (GaZn2) 1.84 1.96 4.07 3.76 4.23 4.06 0.30", "114 (GaZn3) 1.90 2.05 -1.65 -1.61 -1.71 -1.66 0.41", "115 (GaZn3) 1.89 2.08 -3.06 -2.95 -3.15 -3.05 0.56", "116 (GaZn3) 1.87 2.12 -3.02 -2.88 -3.17 -3.03 0.66", "117 (Zn4) 1.90 2.06 2.95 2.86 3.02 2.95 0.44", "118 (Zn4) 1.93 2.22 -2.56 -2.43 -2.64 -2.56 0.36", "119 (GaZn2) 1.87 2.00 5.04 4.82 5.18 5.05 0.31", "120 (Ga2Zn) 1.79 2.12 5.21 4.83 5.41 5.20 0.54", "121 (Zn4) 1.93 2.04 1.70 1.60 1.76 1.71 0.32", "122 (Zn4) 1.92 2.04 2.96 2.87 3.01 2.95 0.35", "123 (GaZn3) 1.89 2.01 2.80 2.61 2.91 2.79 0.69", "124 (Zn3) 1.88 1.90 3.80 3.47 3.99 3.80 0.57", "125 (GaZn3) 1.87 2.27 -3.31 -3.10 -3.45 -3.31 0.79", "126 (GaZn2) 1.88 1.95 4.63 4.34 4.79 4.63 0.60", "127 (Zn4) 1.96 2.01 1.01 0.97 1.02 1.01 0.88", "128 (Zn4) 1.96 2.06 2.58 2.52 2.64 2.58 0.58", "129 (Zn4) 1.94 2.05 -2.45 -2.47 -2.44 -2.43 0.14", "130 (Zn4) 1.97 2.14 -1.75 -1.75 -1.78 -1.73 0.89", "131 (GaZn2) 1.82 1.95 4.24 3.88 4.44 4.24 0.71", "132 (Zn4) 1.90 1.97 -1.59 -1.54 -1.63 -1.58 0.84", "133 (Ga3) 1.83 1.90 5.62 5.24 5.88 5.64 0.17", "134 (GaZn2) 1.82 1.91 5.06 4.69 5.25 5.06 0.42", "135 (Zn4) 1.93 2.02 1.91 1.83 1.93 1.91 0.85", "136 (GaZn3) 1.88 2.08 2.28 2.19 2.37 2.28 0.63", "137 (GaZn2) 1.83 1.98 -4.94 -4.71 -5.11 -4.94 0.77", "138 (GaZn2) 1.83 1.94 3.37 3.03 3.55 3.37 0.67", "139 (Zn4) 1.95 2.03 1.71 1.56 1.76 1.70 0.91", "140 (GaZn3) 1.84 2.04 3.07 2.91 3.19 3.07 0.73", "141 (Zn4) 1.91 2.08 -2.22 -2.14 -2.31 -2.22 0.81", "142 (GaZn2) 1.83 2.01 2.85 2.61 3.00 2.85 0.67", "143 (Zn4) 1.84 2.09 0.93 0.91 0.97 0.93 0.76", "144 (GaZn3) 1.85 2.04 -2.37 -2.27 -2.49 -2.38 0.66", "145 (GaZn3) 1.88 2.12 1.78 1.73 1.86 1.78 0.68", "146 (GaZn3) 1.85 2.09 2.79 2.66 2.87 2.79 0.97", "147 (GaZn2) 1.81 2.00 -3.88 -3.65 -4.06 -3.89 0.98", "148 (Zn4) 1.87 2.13 -1.84 -1.69 -1.93 -1.84 0.41", "149 (GaZn3) 1.82 2.07 -2.91 -2.76 -3.05 -2.92 0.68"], "mean_size_of_C_Q_MHz": {"all": {"r²SCAN": 3.09, "LAK": 2.92, "HSE06": 3.2, "semicore r²SCAN": 3.09}, "the 22 with 3 metals": {"r²SCAN": 4.47, "LAK": 4.15, "HSE06": 4.65, "semicore r²SCAN": 4.47}, "the 54 with 4 metals": {"r²SCAN": 2.54, "LAK": 2.43, "HSE06": 2.63, "semicore r²SCAN": 2.54}}}, "run_times": ["r²SCAN ground state, with core levels and field gradients, in VASP (150 atoms): 395 s on 16 vCPUs (AMD EPYC).", "LAK ground state, with core levels and field gradients, in VASP (150 atoms): 449 s on 16 vCPUs (Intel Xeon).", "HSE06 ground state, with core levels and field gradients, in VASP (150 atoms): 2,686 s on 16 vCPUs (AMD EPYC).", "semicore r²SCAN ground state, with core levels and field gradients, in VASP (150 atoms): 2,054 s on 16 vCPUs (Intel Xeon)."]}